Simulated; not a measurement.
{"formula": "LaSi2P6", "space_group": "Cmc2_1", "property": "point defect", "of": {"defect": "As on P's site", "site": ["P", "8b", 0.2053, 0.1233, 0.0386]}, "method": {"name": "r²SCAN supercell at one k-point, searched from several starting structures in PBEsol, corrected for its size, and set against HSE06's band edges", "program": "VASP 6.6.1, with our DFT code for the band edges and the permittivity, and pydefect 0.10.1 for the correction", "known_error": "This sort of defect wasn't checked systematically, but donors' levels deeper than 0.1 eV were 0.4 eV from measured ones on average, and anion vacancies' 0.6 eV; formation energies were 0.5 eV off for Schottky and Frenkel pairs, nearly all in halides, and a like calculation of neutral oxygen vacancies was 0.8 eV off."}, "notes": ["Charges from +2 to −2 were calculated, in a supercell of 72 atoms whose images lie 10.2 Å apart. There, at one mean-value k-point, away from Γ, VASP relaxed 18 defect structures with PBEsol, and then, with r²SCAN, the best at each charge that the defect held. A relaxation stops, often at its first step in the second functional, once it is predicted to gain under 4 meV more in the first or 8 meV in the second, and that gain is counted. One that runs out of steps may have up to 50 meV left. The size correction (after Kumagai and Oba) uses a static permittivity of 13.4 to 15.2 by axis. Of three sites it is on the one that is lowest at a charge of 0, by 0.10 and 0.24 eV in PBEsol. Its other charges were started only there, and on another site its levels may differ. Of the 16 sites that P has, only three were calculated.", "An electron that might trap itself beside it wasn't sought. Only the nearest neighbours are listed, so longer bonds may be left out."], "caution": "Some of these results are doubtful; see the notes after them.", "values": {"host_band_gap_eV": 1.46, "stable_charges": [0], "further_charges_may_be_stable": true, "transition_levels": [], "formation_energy_with_fermi_level_at_valence_band_top_eV": {"0": -0.04}, "formation_energy_with_fermi_level_in_mid_gap_eV": -0.04, "growth_for_these_energies": {"favours_the_defect": "most", "chemical_potentials_from_elements_at_0_K_eV": {"As": 0.0, "P": -0.12}, "in_equilibrium_with": ["solid LaAs₂ from the Materials Project", "solid SiAs₂ from the Materials Project"]}}, "structure": {"cell": {"a": 10.183, "b": 28.373, "c": 10.474}, "sites": [["La", "4a", 0, 0.0413, 0], ["La", "4a", 0, 0.234, 0.4611], ["La", "4a", 0, 0.31, 0.9804], ["La", "4a", 0, 0.4187, 0.575], ["Si", "8b", 0.1608, 0.0807, 0.3981], ["Si", "8b", 0.1707, 0.4336, 0.2164], ["Si", "8b", 0.1712, 0.1785, 0.1899], ["Si", "8b", 0.1772, 0.1649, 0.8569], ["P", "4a", 0, 0.0429, 0.2981], ["P", "4a", 0, 0.0774, 0.7182], ["P", "4a", 0, 0.1554, 0.7239], ["P", "4a", 0, 0.2267, 0.1732], ["P", "4a", 0, 0.3173, 0.6979], ["P", "4a", 0, 0.3455, 0.3666], ["P", "4a", 0, 0.4257, 0.9362], ["P", "4a", 0, 0.4683, 0.113], ["P", "8b", 0.1537, 0.0478, 0.5964], ["P", "8b", 0.1553, 0.3547, 0.223], ["P", "8b", 0.1604, 0.458, 0.8238], ["P", "8b", 0.1653, 0.2669, 0.6898], ["P", "8b", 0.1995, 0.4707, 0.4014], ["P", "8b", 0.2035, 0.156, 0.3953], ["P", "8b", 0.2053, 0.1233, 0.0386], ["P", "8b", 0.2063, 0.2415, 0.8851]], "relaxed_in": "r²SCAN", "starting_structure": "a calculated one from the Materials Project"}, "ground_state": {"method": "r²SCAN", "program": "our DFT code", "energy_above_hull_meV_per_atom": 0, "magnetic_order": "none"}, "notes_on_the_results": {"notes": ["Aligned by the mean electrostatic potential, HSE06's valence-band top lies 0.22 eV below r²SCAN's, and its conduction-band bottom 0.13 eV above r²SCAN's, whose gap is 1.10 eV with the supercell's settings. Unless it is said below, a deep level stays put while those edges move, so its depth changes by that edge's shift.", "At a charge of 0, it has 2 Si at 2.36 Å, where P had 2 Si at 2.26 Å. At a charge of −2, it has 2 Si at 2.35 Å, where P had 2 Si at 2.26 Å.", "Much of the conduction-band bottom lies on La, whose 4f levels r²SCAN misplaces, so the defect's levels are less sure than usual.", "These further numbers aren't settled. With a calculated band mass of 2.1 free-electron masses, a hydrogen-like model would bind the hole at a charge of −1 by roughly 0.56 eV, though it doesn't hold for so tight an orbit.", "At a charge of −2, but for the move of the conduction-band bottom to HSE06's, electrons are bound hardly more deeply than in the perfect crystal, if at all, and may lie on the host. So that charge isn't counted. Whether a charge more negative than 0 is stable isn't known, since that turns on an energy that this method can't give.", "These numbers aren't settled, and are only for information. With the Fermi level at the valence-band top, the formation energy came out at 2.67 eV at a charge of −2. Counted from the valence-band top, the runs put the level (0/−2) at 1.35 eV.", "When neutral it costs about nothing, so it mixes freely with the host.", "The remaining notes are on the crystal's structure and ground state.", "At its size, the gap in r²SCAN is typically 20 to 40% too narrow, by our tests, and can be under half the real one."]}, "run_times": {"this_property": ["Our DFT code, r²SCAN single point (72 atoms, 15 k-points): 26 s on 16 vCPUs (AMD EPYC).", "Our DFT code, HSE06 single point with band energies (72 atoms, 6 k-points, bands at 3 k-points): 45 min on 32 vCPUs (AMD EPYC).", "Our DFT code, r²SCAN single point with band energies (72 atoms, 15 k-points, bands at 4 k-points): 34 s on 16 vCPUs (AMD EPYC).", "Our DFT code, r²SCAN DFPT Γ-point phonons, permittivity and Born charges with their ground state (72 atoms, 3×3×3 k-mesh, further k-points of its own for the field's response): 34 min on 16 vCPUs (AMD EPYC).", "pydefect, finite-size charge corrections, 14 runs: 2 to 3 s each on 4 vCPUs, summing to 37 s.", "Its runs, timed or not, include those on the perfect crystal, and any on an element, but not those behind its hull of competing phases."]}}